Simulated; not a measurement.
{"material": "amorphous SiO₂/largely crystalline HfO₂ with an oxide layer of 75% Pb and 25% Th", "family": "dipole layers between amorphous silica and largely crystalline hafnia", "design": {"dopant": "Pb", "codopant": "Th", "share": 25}, "added_cations_1e14_per_cm2": {"Pb": 5.44, "Th": 1.81}, "method": "Learned potentials made this structure. NEP89 quenched the two films, and PET-MAD relaxed them, and then, with every mass set to 25 u, melted the middle of the stack at 5000 K, held it at 3200 K for 4.5 ps, cooled it to 1400 K in 9 ps and then to 100 K, and relaxed it. r²SCAN at 500 eV (PAW, Γ point, dipole correction) then relaxed it for up to 12 steps, towards 0.12 eV/Å. Atoms tagged 0 stayed where the potentials put them, and those tagged 2 moved as one body. The undoped stacks' and crystalline oxides' values were calculated beforehand in the DFT code, with the same PAW files. A threshold shift is the vacuum step of a blank, which is the same stack with a layer of HfO₂, less this stack's.", "check_against_measurements": "This method missed its check: for six elements, differences between mean shifts were 0.32 V off, where 0.25 was allowed and predicting no change gives 0.44. That supports a large change's direction, and not its size. The other quantities are unchecked. No measured shift was compared for Pb. No measured shift was compared for Th.", "limits": "There is no silicon channel, gate metal or fixed charge, and the layer was put at the interface by hand. The potentials have no explicit long-range electrostatics. PET-MAD's energies favour large dipoles more than r²SCAN's do, so it probably exaggerates differences between layers. The slab's free faces can set its gap. The melt's height is fixed by an assumed volume for each oxide, which the added thickness mostly repeats.", "note": "This is one small glass. Its step scatters from glass to glass by 0.6 to 1.2 V, depending on the layer, so only the mean of many is a prediction. A state's shares are as the DFT code divides it among the atoms, and another division would give other shares.", "zero_of_the_shifts": "The blank only adds HfO₂ to HfO₂, which should shift nothing, yet its vacuum step lies 0.26 ± 0.05 V from that of the stack with no layer, for an unknown cause. So the zero of these shifts is unsure by about that much, and those from the blank were mostly more negative than the measured ones.", "threshold_shift_of_all_cells_V": {"mean": -0.705, "standard_error": 0.078, "cells": 128, "mean_from_the_stack_with_no_layer": -0.44}, "r2SCAN": {"vacuum_step_hafnia_less_silica_eV": -1.978, "slab_gap_eV": 3.372, "highest_filled_state_shares": {"Si": 0.04, "O": 0.77, "Hf": 0.0, "Th": 0.0, "Pb": 0.19}, "lowest_empty_state_shares": {"Si": 0.01, "O": 0.39, "Hf": 0.11, "Th": 0.01, "Pb": 0.49}, "threshold_shift_V": 0.711, "largest_force_left_eV_per_angstrom": 0.098, "dopants": {"Pb": {"effective_coordination_number": 4.29, "oxygen_bond_angstrom": 2.413, "share_of_its_oxygens_on_Si": 0.5, "share_of_its_oxygens_on_Hf": 0.55}, "Th": {"effective_coordination_number": 6.03, "oxygen_bond_angstrom": 2.348, "share_of_its_oxygens_on_Si": 0.38, "share_of_its_oxygens_on_Hf": 0.62}}, "Si_O_Si_bridges": 42, "oxygens_on_one_Si": 12, "O_O_bonds": 0}, "structure_from_the_learned_potentials": {"cell_angstrom": [10.5, 10.5, 30.0], "elements": "Si O Si O O O O O O Si O O Si O O O Si O O O Si O O O Si O O O O O Si O Si Si Si Si Si Si O O O O O Si Si O O O Si O O Si O Si Si O O Si O Si O O O O Si O O O O O Si O O O O Hf O O O O Hf O O Hf O Hf Hf O O O O O Hf O Hf O Hf O Hf Hf Hf O Hf O Hf O Hf O Hf O O Hf O O Hf O Hf O O O O O O Hf Hf Hf Hf O O O O Hf O O O O O O O O O Hf O O Th O O O Pb Th O Pb Pb O Pb O O O O O Pb Pb", "tags": "110101100111101110000000111110101111000111001001001010011001101110010001122221121222121211112112111212122211222112112211121112211222222211112212111111111111111111", "positions_angstrom": [[4.146, 5.893, 13.635], [8.162, 5.918, 13.081], [9.562, 9.841, 6.732], [7.086, 6.983, 10.9], [8.583, 8.67, 6.124], [1.116, 7.002, 10.924], [0.971, 3.643, 12.54], [3.155, 3.699, 8.287], [9.185, 4.072, 6.027], [2.756, 6.847, 11.016], [1.742, 9.415, 13.791], [0.412, 7.09, 14.138], [7.712, 8.168, 9.95], [2.905, 9.26, 8.02], [3.556, 0.351, 9.995], [5.49, 3.358, 9.933], [2.16, 0.482, 13.861], [1.441, 1.63, 7.722], [7.373, 2.01, 6.206], [2.531, 6.176, 7.737], [7.741, 3.559, 6.658], [5.068, 5.57, 8.017], [2.299, 7.861, 5.796], [6.284, 1.317, 8.478], [0.254, 8.669, 13.783], [1.609, 2.81, 10.093], [8.227, 0.512, 12.548], [8.052, 0.466, 16.74], [10.204, 1.576, 11.287], [8.574, 0.166, 7.749], [7.122, 9.832, 12.294], [7.752, 3.458, 8.314], [2.792, 9.52, 9.632], [6.754, 2.646, 9.312], [7.047, 6.929, 12.542], [8.694, 1.899, 11.738], [7.122, 0.737, 7.222], [2.515, 6.272, 6.119], [0.587, 4.054, 7.742], [3.715, 0.519, 14.394], [5.743, 9.53, 15.635], [3.326, 5.608, 10.135], [2.121, 0.061, 5.818], [1.067, 1.28, 6.154], [5.321, 0.222, 14.609], [4.037, 5.784, 5.642], [10.129, 0.573, 5.819], [3.414, 8.216, 10.446], [3.575, 5.255, 8.571], [0.416, 9.106, 7.244], [7.11, 9.534, 10.69], [7.108, 8.424, 6.823], [8.861, 4.064, 15.438], [5.492, 5.781, 6.456], [1.964, 9.177, 6.693], [7.417, 8.441, 13.052], [9.831, 9.416, 14.87], [1.657, 3.068, 8.459], [7.347, 8.009, 8.382], [1.089, 2.36, 11.573], [10.243, 8.843, 12.252], [6.373, 9.893, 6.663], [3.093, 6.563, 12.583], [1.19, 9.486, 10.071], [0.234, 8.386, 10.772], [0.985, 2.749, 5.444], [1.237, 5.369, 5.571], [7.685, 2.086, 10.534], [6.233, 7.219, 6.19], [6.572, 4.59, 6.13], [0.334, 4.105, 6.142], [9.339, 8.148, 9.981], [6.032, 5.542, 19.663], [2.426, 8.255, 22.735], [0.663, 3.321, 24.55], [4.175, 7.141, 23.022], [5.92, 5.735, 22.536], [0.83, 4.546, 20.172], [4.478, 2.067, 20.967], [7.679, 0.514, 24.487], [5.594, 0.504, 20.319], [4.171, 3.325, 24.548], [0.669, 0.512, 24.493], [4.168, 1.89, 23.024], [2.805, 6.429, 18.423], [0.675, 7.138, 23.028], [9.347, 2.396, 19.919], [7.667, 3.324, 24.546], [6.0, 1.582, 15.22], [5.91, 0.466, 18.246], [0.741, 1.825, 20.838], [0.586, 6.987, 20.909], [9.417, 4.474, 24.123], [5.965, 3.943, 16.406], [2.118, 3.003, 19.323], [2.413, 0.478, 22.538], [9.564, 5.704, 20.315], [5.629, 6.497, 13.216], [9.005, 9.157, 20.255], [2.417, 4.473, 24.123], [5.953, 7.528, 20.167], [5.919, 3.006, 22.728], [9.835, 4.204, 17.164], [4.167, 5.765, 24.49], [0.665, 1.888, 23.021], [4.181, 8.573, 24.55], [6.126, 3.722, 20.6], [2.5, 1.084, 18.974], [5.92, 4.475, 24.117], [7.674, 8.574, 24.548], [5.925, 8.258, 22.727], [6.801, 9.421, 17.359], [0.541, 9.43, 20.02], [9.418, 5.734, 22.542], [2.399, 6.04, 20.335], [1.234, 1.316, 14.893], [9.428, 9.726, 24.119], [9.428, 8.256, 22.735], [3.543, 4.382, 20.041], [7.33, 1.928, 20.847], [9.521, 5.734, 18.323], [0.68, 8.571, 24.556], [8.637, 8.727, 18.335], [6.698, 2.201, 17.226], [2.136, 10.477, 20.497], [7.67, 1.89, 23.017], [5.928, 9.723, 24.118], [8.361, 2.925, 18.036], [4.12, 7.077, 20.922], [5.922, 0.481, 22.536], [7.666, 5.766, 24.495], [7.675, 7.141, 23.022], [4.171, 0.514, 24.492], [2.416, 3.002, 22.738], [9.423, 0.481, 22.532], [2.411, 5.73, 22.54], [4.052, 9.785, 20.445], [2.982, 3.592, 17.59], [8.264, 4.156, 20.505], [9.048, 0.531, 19.47], [0.669, 5.763, 24.5], [2.426, 9.724, 24.124], [6.928, 9.43, 20.403], [9.417, 3.008, 22.73], [10.031, 4.929, 13.702], [5.706, 3.031, 18.815], [5.794, 10.445, 13.036], [2.06, 1.268, 12.388], [9.28, 1.082, 14.741], [4.631, 5.118, 17.835], [5.807, 7.844, 18.242], [4.403, 1.896, 11.243], [10.217, 10.29, 17.57], [8.719, 3.083, 12.809], [1.833, 6.98, 16.159], [4.232, 4.284, 13.524], [3.736, 6.182, 15.22], [0.864, 4.836, 15.871], [0.287, 2.79, 18.32], [8.015, 7.185, 20.793], [2.663, 3.27, 15.3], [6.473, 3.774, 14.111]]}, "structure_after_r2SCAN": {"cell_angstrom": [10.5, 10.5, 30.0], "elements": "Si O Si O O O O O O Si O O Si O O O Si O O O Si O O O Si O O O O O Si O Si Si Si Si Si Si O O O O O Si Si O O O Si O O Si O Si Si O O Si O Si O O O O Si O O O O O Si O O O O Hf O O O O Hf O O Hf O Hf Hf O O O O O Hf O Hf O Hf O Hf Hf Hf O Hf O Hf O Hf O Hf O O Hf O O Hf O Hf O O O O O O Hf Hf Hf Hf O O O O Hf O O O O O O O O O Hf O O Th O O O Pb Th O Pb Pb O Pb O O O O O Pb Pb", "tags": "110101100111101110000000111110101111000111001001001010011001101110010001122221121222121211112112111212122211222112112211121112211222222211112212111111111111111111", "positions_angstrom": [[4.14, 6.135, 13.539], [8.042, 6.028, 13.131], [9.562, 9.841, 6.732], [7.179, 7.076, 10.873], [8.583, 8.67, 6.124], [1.108, 7.12, 10.828], [1.044, 3.59, 12.526], [3.155, 3.699, 8.287], [9.185, 4.072, 6.027], [2.742, 6.944, 10.952], [1.76, 9.378, 13.753], [0.265, 7.193, 13.932], [7.778, 8.246, 9.904], [2.905, 9.26, 8.02], [3.643, 0.421, 9.929], [5.492, 3.407, 9.902], [2.242, 0.427, 13.836], [1.441, 1.63, 7.722], [7.373, 2.01, 6.206], [2.531, 6.176, 7.737], [7.741, 3.559, 6.658], [5.068, 5.57, 8.017], [2.299, 7.861, 5.796], [6.284, 1.317, 8.478], [0.204, 8.782, 13.666], [1.662, 2.806, 10.088], [8.247, 0.661, 12.482], [8.279, 0.93, 16.372], [10.226, 1.581, 11.168], [8.574, 0.166, 7.749], [7.172, 9.981, 12.16], [7.752, 3.458, 8.314], [2.844, 9.601, 9.604], [6.73, 2.657, 9.279], [7.047, 7.104, 12.505], [8.73, 1.984, 11.599], [7.122, 0.737, 7.222], [2.515, 6.272, 6.119], [0.587, 4.054, 7.742], [3.808, 0.464, 14.273], [6.073, 9.749, 15.329], [3.313, 5.662, 10.127], [2.121, 0.061, 5.818], [1.067, 1.28, 6.154], [5.434, 0.386, 14.377], [4.037, 5.784, 5.642], [10.129, 0.573, 5.819], [3.447, 8.295, 10.418], [3.575, 5.255, 8.571], [0.416, 9.106, 7.244], [7.194, 9.634, 10.578], [7.108, 8.424, 6.823], [8.888, 4.095, 15.168], [5.492, 5.781, 6.456], [1.964, 9.177, 6.693], [7.452, 8.614, 12.968], [9.829, 9.571, 14.757], [1.657, 3.068, 8.459], [7.347, 8.009, 8.382], [1.112, 2.314, 11.546], [10.246, 9.04, 12.132], [6.373, 9.893, 6.663], [3.0, 6.715, 12.538], [1.247, 9.625, 10.029], [0.265, 8.531, 10.681], [0.985, 2.749, 5.444], [1.237, 5.369, 5.571], [7.662, 2.064, 10.457], [6.233, 7.219, 6.19], [6.572, 4.59, 6.13], [0.334, 4.105, 6.142], [9.401, 8.247, 9.867], [6.206, 5.951, 19.197], [2.628, 8.637, 22.27], [0.864, 3.704, 24.085], [4.376, 7.523, 22.557], [6.122, 6.117, 22.071], [1.005, 4.924, 19.709], [4.62, 2.398, 20.505], [7.881, 0.897, 24.022], [5.849, 0.904, 19.849], [4.372, 3.708, 24.084], [0.871, 0.895, 24.028], [4.37, 2.272, 22.559], [2.963, 6.823, 17.997], [0.876, 7.52, 22.564], [9.525, 2.735, 19.549], [7.868, 3.706, 24.081], [5.997, 1.815, 14.924], [6.162, 0.852, 17.814], [0.995, 2.203, 20.407], [0.744, 7.389, 20.441], [9.619, 4.856, 23.658], [6.116, 4.288, 15.945], [2.316, 3.37, 18.91], [2.615, 0.86, 22.073], [9.737, 6.078, 19.848], [5.561, 6.783, 13.062], [9.27, 9.5, 19.824], [2.618, 4.855, 23.658], [6.138, 7.935, 19.724], [6.12, 3.388, 22.263], [9.93, 4.433, 16.815], [4.369, 6.147, 24.025], [0.866, 2.27, 22.556], [4.383, 8.956, 24.085], [6.327, 4.152, 20.128], [2.703, 1.451, 18.484], [6.121, 4.857, 23.652], [7.876, 8.956, 24.083], [6.127, 8.64, 22.262], [7.163, 9.792, 17.018], [0.866, 9.815, 19.54], [9.619, 6.116, 22.078], [2.583, 6.409, 19.894], [1.414, 1.24, 14.954], [9.629, 10.108, 23.654], [9.63, 8.638, 22.27], [3.726, 4.767, 19.608], [7.523, 2.302, 20.408], [9.68, 6.057, 17.865], [0.881, 8.953, 24.091], [8.973, 9.076, 17.931], [6.892, 2.571, 16.792], [2.448, 10.859, 20.038], [7.872, 2.272, 22.552], [6.129, 10.105, 23.654], [8.505, 3.268, 17.788], [4.296, 7.452, 20.471], [6.124, 0.863, 22.071], [7.867, 6.149, 24.03], [7.876, 7.523, 22.558], [4.373, 0.897, 24.027], [2.618, 3.384, 22.273], [9.625, 0.863, 22.067], [2.613, 6.112, 22.075], [4.341, 10.125, 19.963], [3.123, 4.004, 17.17], [8.425, 4.563, 20.118], [9.311, 0.874, 19.113], [0.87, 6.145, 24.035], [2.628, 10.106, 23.659], [7.188, 9.82, 19.91], [9.618, 3.39, 22.265], [10.045, 5.054, 13.438], [5.886, 3.417, 18.382], [5.802, 10.629, 12.771], [2.023, 1.188, 12.365], [9.508, 1.298, 14.5], [4.802, 5.504, 17.341], [6.052, 8.257, 17.823], [4.332, 2.012, 11.185], [10.732, 10.678, 17.27], [8.786, 3.304, 12.484], [1.774, 7.175, 15.965], [4.221, 4.533, 13.422], [3.796, 6.472, 15.117], [0.917, 4.964, 15.473], [0.468, 3.073, 17.922], [8.202, 7.559, 20.349], [2.71, 3.385, 14.978], [6.471, 3.915, 13.659]]}, "run_times": ["melt and quench of 2 cells with the learned potential PET-MAD, 64 runs (162 atoms): 2,107 to 6,017 s each on 4 vCPUs (AMD EPYC, Intel Xeon).", "r²SCAN relaxation, 128 runs (162 atoms): 150 to 1,161 s each on 16 vCPUs (AMD EPYC, Intel Xeon).", "HSE06 single point, 4 runs (162 atoms): 513 to 1,019 s each on 16 vCPUs (AMD EPYC, Intel Xeon)."]}